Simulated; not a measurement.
{"formula": "C8H12FeK2N12", "space_group": "R-3", "property": "spin–orbit splittings at the band edges", "method": {"name": "r²SCAN with spin–orbit coupling", "program": "dft", "known_error": "In our tests on 11 semiconductors with no atom heavier than tellurium, r²SCAN's split-off energies were typically 5% under the measured ones (in Carrier and Wei, arXiv:cond-mat/0403409), while its gaps are usually too narrow, and its spin splittings have had only one test against measurement (Sakano et al., arXiv:1205.3005)."}, "notes": ["The bands, and so the gap, were made self-consistent with spin–orbit coupling, with no atom moved.", "The crystal has an inversion, which with time reversal keeps every level twofold, so no band's spins are split.", "Coordinates of k are in the reciprocal axes of the conventional cell.", "The remaining notes are on the crystal's structure and ground state.", "The gap in r²SCAN+rVV10 is typically 20 to 30% too narrow, by our tests."], "caution": "Some of these results are doubtful; see the notes after them.", "values": {"r²SCAN_gap_without_the_coupling_eV": 4.54, "r²SCAN_gap_with_the_coupling_eV": 4.52, "valence_top_at": "zone-boundary point k = (0, 0.5, 1)", "conduction_bottom_at": "zone-boundary point k = (0, 0.5, 1)", "valence_spin_splitting_meV": 0, "valence_spin_splitting_coefficient_α_eV_Å": 0, "conduction_spin_splitting_meV": 0, "conduction_spin_splitting_coefficient_α_eV_Å": 0}, "structure": {"cell": {"a": 8.243, "c": 20.991}, "sites": [["K", "6c", 0, 0, 0.1787], ["Fe", "3a", 0, 0, 0], ["C", "6c", 0, 0, 0.4119], ["C", "18f", 0.0711, 0.2125, 0.9484], ["N", "18f", 0.0083, 0.5616, 0.4183], ["N", "18f", 0.0316, 0.1749, 0.4127], ["H", "18f", 0.0501, 0.5492, 0.0782], ["H", "18f", 0.0741, 0.8, 0.5956]], "relaxed_in": "r²SCAN+rVV10", "starting_structure": "a calculated one from the Materials Cloud three-dimensional crystals database, as copied in the data set Massive Atomic Diversity"}, "ground_state": {"method": "r²SCAN+rVV10", "program": "dft", "energy_above_hull_meV_per_atom": 56, "magnetic_order": "none"}, "notes_on_the_results": {"notes": ["Without the coupling, the valence edge at the zone-boundary point k = (0, 0.5, 1) has three levels within 84 meV. With it, the second pair of levels there lies 73 meV lower than the first, and the third 112 meV lower. The closest fit to one threefold level has a split-off energy of 66 meV, with the reverse of the coupling's sign in p orbitals. That doesn't count as a value, since unrelated levels can fit an energy so far under their spread by chance.", "Without the coupling, the conduction edge isn't a threefold level that lies clear of the other bands, so it gets no split-off energy."]}, "run_times": {"this_property": ["r²SCAN single point (35 atoms, 3×3×3 k-mesh): 9 s on 4 vCPUs (AMD EPYC).", "r²SCAN single point (35 atoms, 98 k-points): 9 s on 16 vCPUs (AMD EPYC).", "r²SCAN single point with band energies, 3 runs (35 atoms, 3×3×3 k-mesh): from 6 s (bands at 15 k-points) to 8 s (bands at 45 k-points) on 16 vCPUs (AMD EPYC), summing to 21 s.", "r²SCAN+SOC single point with band energies (35 atoms, 3×3×3 k-mesh, with a search for the band edges over many further k-points): 15 s on 16 vCPUs (AMD EPYC).", "Together these used 13 vCPU-minutes."]}}